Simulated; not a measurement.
{"material": "KTaO₃/La₀.₅Bi₀.₅ScO₃ on KTaO₃(001)", "family": "junctions of perovskite oxides", "design": {"substrate": "KTaO3", "face": "001", "first": "KTaO3", "second": "La0.5Bi0.5ScO3"}, "junction": "KTaO₃/La₀.₅Bi₀.₅ScO₃ on KTaO₃(001)", "structure": "perovskite", "substrate": "KTaO₃", "face": "(001)", "method": {"program": "dft", "version": "0.2.0 for most permittivities and relaxations of superlattices", "settings": "PAW at 520 eV. Each layer is relaxed in r²SCAN as a strained bulk crystal. Its band edges are those of a dielectric-dependent hybrid, which is PBE0 with its share of exact exchange set once to the inverse of the layer's electronic permittivity in r²SCAN. r²SCAN adds the shifts from a finer k-mesh and from spin–orbit coupling. The potentials at the atoms of an r²SCAN superlattice line up the two layers, whose middles are held while the interfaces relax, and the barriers are the mean of its two interfaces'."}, "check_against_measurements": {"summary": "The barrier for holes was compared with five measured junctions (Schafranek et al., 2011; Treske et al., 2015; Baniecki et al., 2017; Kim et al., 2019; Hoffmann et al., 2026), which are too few for a verdict. Two of the five are photoemission values that their authors think 0.3 and 0.4 eV too small, and two more junctions were left out since laboratories disagree. Its mean error was 0.58 eV in a value, more than the measured values' mean size of 0.34 eV, and 0.43 eV in a change between two junctions, which beats predicting no change (0.73 eV) only through one of the five. Two barriers calculated as 1.1 eV were measured as 0.16 and 0.30 eV, and one calculated as −0.54 eV as 0.15 eV. HSE06, which hadn't been chosen beforehand, did better on the same five, with 0.37 eV in a value and 0.16 eV in a change. The barrier for electrons did worse than predicting no change, with a mean error of 1.2 eV on six junctions, whose values were derived from valence offsets and gaps, or from tunnelling fits that their authors call underestimates (Kim et al., 2017 and 2019; Cho et al., 2021). Alloys and the gaps are unchecked.", "properties": {"barrier for holes": {"bar": "missed, with too few cases, an error in a change of 0.43 eV, against a bar of 0.35 and 0.73 for predicting no change, and an error in a value of 0.58 eV, against a bar of 0.17", "least_change_taken_as_resolved": "0.75 eV"}}, "failed": {"barrier for electrons": "an error in a change of 0.83 eV, against a bar of 0.13 and 0.27 for predicting no change"}}, "warnings": "An alloy is one small ordered cell, the interfaces are undoped, and the atoms don't vibrate. Whether a layer could be grown, or would relax its strain, separate or take another structure, is untested. Each bulk layer keeps a centre of inversion, so a ferroelectric is calculated unpolarised. The superlattice's free planes can polarise. In five junctions with a titanate, barring their moves in the plane changed the r²SCAN line-up by up to 0.05 eV. Relaxed in the DFT code's r²SCAN, eleven alloys' lattice constants lay from 0.1% below to 0.8% above the interpolated ones, so an alloy's strains can be out by that much. Two B cations in equal amounts are in rock-salt order, whose gap may be far from a random alloy's. The layers share an AO plane at one interface and a BO₂ plane at the other, and the barriers are the mean of the two. Those planes leave no charge even where the cations' valences differ, so any electron gas is left out.", "definitions": "The barrier for electrons is the second layer's conduction edge less the first's, and that for holes is the first's valence edge less the second's. Of the four methods, the last is the result, and the only one that the check against measurements speaks of. The substrate only sets the lattice in the plane. Strain is positive under tension, against a lattice that in an alloy is interpolated linearly between calculated ones.", "barriers_from_the_first_layer_into_the_second_eV": {"r²SCAN": {"electrons": 1.582, "holes": -0.695}, "HSE06": {"electrons": 1.592, "holes": -0.936}, "dielectric-dependent hybrid": {"electrons": 1.529, "holes": -0.962}, "that hybrid with spin–orbit coupling": {"electrons": 1.003, "holes": -0.963}}, "calculated_alignment": "staggered (type II)", "layers": [{"material": "KTaO₃", "is_an_ordered_model_of_an_alloy": false, "strains_along_the_cell_vectors_in_the_plane_percent": [0.0, 0.0], "principal_strains_in_the_plane_percent": [0.0, 0.0], "strain_along_the_growth_percent": -0.0, "mean_bonds_A": {"Ta–O": 1.995}, "mean_B_O_B_angles_degrees": {"in the plane": 180.0, "across the plane": 180.0}, "electronic_permittivity_r2scan": 4.91, "share_of_exact_exchange": 0.204, "orbitals_of_the_edges_r2scan": {"valence": {"O 2p": 1.0}, "conduction": {"Ta 5d": 1.0}}, "gap_eV": {"r²SCAN": 2.626, "HSE06": 3.579, "dielectric-dependent hybrid": 3.922, "that hybrid with spin–orbit coupling": 3.775}, "structure_before_relaxing_A": {"symbols": ["O", "O", "O", "O", "O", "O", "O", "O", "O", "O", "O", "O", "Ta", "Ta", "Ta", "Ta", "K", "K", "K", "K"], "cell": [[5.643, 0.0, 0.0], [0.0, 5.643, 0.0], [0.0, 0.0, 7.98]], "positions": [[1.269675, 1.551825, -0.19951], [4.091175, 1.269675, 0.19951], [1.551825, 4.373325, -0.19951], [4.373325, 4.091175, 0.19951], [0.282136, 0.0, 1.995], [2.539364, 2.8215, 1.995], [1.269675, 1.551825, 4.18951], [4.091175, 1.269675, 3.79049], [1.551825, 4.373325, 4.18951], [4.373325, 4.091175, 3.79049], [-0.282136, 0.0, 5.985], [3.103636, 2.8215, 5.985], [0.0, 0.0, 0.0], [2.8215, 2.8215, 0.0], [0.0, 0.0, 3.99], [2.8215, 2.8215, 3.99], [2.8215, 0.0, 1.995], [0.0, 2.8215, 1.995], [2.8215, 0.0, 5.985], [0.0, 2.8215, 5.985]]}, "structure_after_relaxing_A": {"symbols": ["O", "O", "O", "O", "O", "O", "O", "O", "O", "O", "O", "O", "Ta", "Ta", "Ta", "Ta", "K", "K", "K", "K"], "cell": [[5.643, 0.0, 0.0], [0.0, 5.643, 0.0], [0.0, 0.0, 7.979833]], "positions": [[1.410542, 1.410984, 7.979311], [4.232042, 1.410516, 0.000522], [1.410958, 4.232484, 7.979311], [4.232458, 4.232016, 0.000522], [0.000791, -5.2e-05, 1.994958], [2.820709, 2.821448, 1.994958], [1.410542, 1.410984, 3.990439], [4.232042, 1.410516, 3.989395], [1.410958, 4.232484, 3.990439], [4.232458, 4.232016, 3.989395], [5.642209, 5.2e-05, 5.984875], [2.822291, 2.821552, 5.984875], [0.0, -0.0, 0.0], [2.8215, 2.8215, 0.0], [0.0, -0.0, 3.989917], [2.8215, 2.8215, 3.989917], [2.821659, -0.000217, 1.994958], [-0.000159, 2.821283, 1.994958], [2.821341, 0.000217, 5.984875], [0.000159, 2.821717, 5.984875]]}}, {"material": "La₀.₅Bi₀.₅ScO₃", "is_an_ordered_model_of_an_alloy": true, "strains_along_the_cell_vectors_in_the_plane_percent": [-1.26, -1.26], "principal_strains_in_the_plane_percent": [-1.26, -1.26], "strain_along_the_growth_percent": 1.3, "mean_bonds_A": {"Sc–O": 2.103}, "mean_B_O_B_angles_degrees": {"in the plane": 145.6, "across the plane": 147.8}, "electronic_permittivity_r2scan": 5.33, "share_of_exact_exchange": 0.188, "orbitals_of_the_edges_r2scan": {"valence": {"O 2p": 0.793, "La 5d": 0.007, "La 4f": 0.01, "Bi 6s": 0.169, "Bi 6p": 0.013}, "conduction": {"O 2s": 0.06, "O 2p": 0.147, "Sc 3d": 0.205, "La 5d": 0.021, "La 4f": 0.029, "Bi 6p": 0.523}}, "gap_eV": {"r²SCAN": 3.513, "HSE06": 4.235, "dielectric-dependent hybrid": 4.488, "that hybrid with spin–orbit coupling": 3.815}, "structure_before_relaxing_A": {"symbols": ["O", "O", "O", "O", "O", "O", "O", "O", "O", "O", "O", "O", "Sc", "Sc", "Sc", "Sc", "La", "Bi", "La", "Bi"], "cell": [[5.643, 0.0, 0.0], [0.0, 5.643, 0.0], [0.0, 0.0, 8.143715]], "positions": [[1.269675, 1.551825, -0.203599], [4.091175, 1.269675, 0.203599], [1.551825, 4.373325, -0.203599], [4.373325, 4.091175, 0.203599], [0.282142, 0.0, 2.035929], [2.539358, 2.8215, 2.035929], [1.269675, 1.551825, 4.275456], [4.091175, 1.269675, 3.868259], [1.551825, 4.373325, 4.275456], [4.373325, 4.091175, 3.868259], [-0.282142, 0.0, 6.107786], [3.103642, 2.8215, 6.107786], [0.0, 0.0, 0.0], [2.8215, 2.8215, 0.0], [0.0, 0.0, 4.071857], [2.8215, 2.8215, 4.071857], [2.8215, 0.0, 2.035929], [0.0, 2.8215, 2.035929], [2.8215, 0.0, 6.107786], [0.0, 2.8215, 6.107786]]}, "structure_after_relaxing_A": {"symbols": ["O", "O", "O", "O", "O", "O", "O", "O", "O", "O", "O", "O", "Sc", "Sc", "Sc", "Sc", "La", "Bi", "La", "Bi"], "cell": [[5.643, 0.0, 0.0], [0.0, 5.643, 0.0], [0.0, 0.0, 8.186711]], "positions": [[1.116437, 1.708642, 7.680388], [3.897071, 1.088256, 0.344234], [1.745929, 4.554744, 7.842477], [4.526563, 3.934358, 0.506323], [0.52047, 0.182985, 2.046678], [2.204415, 2.948554, 2.046678], [1.116437, 1.708642, 4.599678], [3.897071, 1.088256, 3.749122], [1.745929, 4.554744, 4.437589], [4.526563, 3.934358, 3.587033], [5.12253, -0.182985, 6.140033], [3.438585, 2.694446, 6.140033], [0.0, -0.0, 0.0], [2.8215, 2.8215, 0.0], [0.0, -0.0, 4.093356], [2.8215, 2.8215, 4.093356], [2.864973, -0.220115, 2.046678], [-0.058001, 2.636999, 2.046678], [2.778027, 0.220115, 6.140033], [0.058001, 3.006001, 6.140033]]}}], "superlattice": {"thicknesses_A": {"KTaO₃": 21.9, "La₀.₅Bi₀.₅ScO₃": 26.6}, "atoms_held": [1, 3, 6, 8, 11, 14, 17, 20, 23, 26, 29, 31, 34, 36, 39, 42, 45, 48, 51, 53, 56, 59, 63, 66, 70, 73, 76, 79, 82, 85, 89, 92, 95, 98, 102, 105, 108, 111, 115, 118], "structure_before_relaxing_A": {"symbols": ["O", "O", "O", "O", "O", "O", "O", "O", "O", "O", "O", "O", "O", "O", "O", "O", "O", "O", "O", "O", "O", "O", "O", "O", "O", "O", "O", "O", "O", "O", "O", "O", "O", "Ta", "Ta", "Ta", "Ta", "Ta", "Ta", "Ta", "Ta", "Ta", "Ta", "Ta", "K", "K", "K", "K", "K", "K", "K", "K", "K", "K", "K", "O", "O", "O", "O", "O", "O", "O", "O", "O", "O", "O", "O", "O", "O", "O", "O", "O", "O", "O", "O", "O", "O", "O", "O", "O", "O", "O", "O", "O", "O", "O", "O", "O", "O", "O", "O", "O", "O", "O", "Sc", "Sc", "Sc", "Sc", "Sc", "Sc", "Sc", "Sc", "Sc", "Sc", "Sc", "Sc", "Sc", "La", "La", "La", "Bi", "Bi", "Bi", "La", "La", "La", "La", "Bi", "Bi", "Bi"], "cell": [[5.643, 0.0, 0.0], [0.0, 5.643, 0.0], [0.0, 0.0, 48.551352]], "positions": [[1.410542, 1.410984, 48.550829], [1.410542, 1.410984, 7.979311], [1.410542, 1.410984, 15.959144], [4.232042, 1.410516, 7.980355], [4.232042, 1.410516, 15.960188], [1.410958, 4.232484, 48.550829], [1.410958, 4.232484, 7.979311], [1.410958, 4.232484, 15.959144], [4.232458, 4.232016, 7.980355], [4.232458, 4.232016, 15.960188], [0.000791, 5.642948, 1.994958], [0.000791, 5.642948, 9.974791], [0.000791, 5.642948, 17.954624], [2.820709, 2.821448, 1.994958], [2.820709, 2.821448, 9.974791], [2.820709, 2.821448, 17.954624], [1.410542, 1.410984, 3.990439], [1.410542, 1.410984, 11.970272], [1.410542, 1.410984, 19.950105], [4.232042, 1.410516, 3.989395], [4.232042, 1.410516, 11.969228], [4.232042, 1.410516, 19.949061], [1.410958, 4.232484, 3.990439], [1.410958, 4.232484, 11.970272], [1.410958, 4.232484, 19.950105], [4.232458, 4.232016, 3.989395], [4.232458, 4.232016, 11.969228], [4.232458, 4.232016, 19.949061], [5.642209, 5.2e-05, 5.984875], [5.642209, 5.2e-05, 13.964708], [2.822291, 2.821552, 5.984875], [2.822291, 2.821552, 13.964708], [2.822291, 2.821552, 21.944541], [-0.0, -0.0, -0.0], [-0.0, -0.0, 7.979833], [-0.0, -0.0, 15.959666], [2.8215, 2.8215, 7.979833], [2.8215, 2.8215, 15.959666], [-0.0, -0.0, 3.989917], [-0.0, -0.0, 11.96975], [-0.0, -0.0, 19.949583], [2.8215, 2.8215, 3.989917], [2.8215, 2.8215, 11.96975], [2.8215, 2.8215, 19.949583], [2.821659, 5.642783, 1.994958], [2.821659, 5.642783, 9.974791], [2.821659, 5.642783, 17.954624], [5.642841, 2.821283, 1.994958], [5.642841, 2.821283, 9.974791], [5.642841, 2.821283, 17.954624], [2.821341, 0.000217, 5.984875], [2.821341, 0.000217, 13.964708], [0.000159, 2.821717, 5.984875], [0.000159, 2.821717, 13.964708], [0.000159, 2.821717, 21.944541], [1.116437, 1.708642, 23.484895], [1.116437, 1.708642, 31.671606], [1.116437, 1.708642, 39.858317], [3.897071, 1.088256, 24.335452], [3.897071, 1.088256, 32.522163], [3.897071, 1.088256, 40.708874], [3.897071, 1.088256, 0.344234], [1.745929, 4.554744, 23.646984], [1.745929, 4.554744, 31.833695], [1.745929, 4.554744, 40.020406], [4.526563, 3.934358, 24.497541], [4.526563, 3.934358, 32.684252], [4.526563, 3.934358, 40.870963], [4.526563, 3.934358, 0.506323], [0.52047, 0.182985, 26.037896], [0.52047, 0.182985, 34.224607], [0.52047, 0.182985, 42.411318], [2.204415, 2.948554, 26.037896], [2.204415, 2.948554, 34.224607], [2.204415, 2.948554, 42.411318], [1.116437, 1.708642, 28.590896], [1.116437, 1.708642, 36.777607], [1.116437, 1.708642, 44.964318], [3.897071, 1.088256, 27.74034], [3.897071, 1.088256, 35.927051], [3.897071, 1.088256, 44.113762], [1.745929, 4.554744, 28.428807], [1.745929, 4.554744, 36.615518], [1.745929, 4.554744, 44.802229], [4.526563, 3.934358, 27.578251], [4.526563, 3.934358, 35.764962], [4.526563, 3.934358, 43.951673], [5.12253, 5.460015, 21.94454], [5.12253, 5.460015, 30.131251], [5.12253, 5.460015, 38.317962], [5.12253, 5.460015, 46.504673], [3.438585, 2.694446, 30.131251], [3.438585, 2.694446, 38.317962], [3.438585, 2.694446, 46.504673], [-0.0, -0.0, 23.991218], [-0.0, -0.0, 32.177929], [-0.0, -0.0, 40.36464], [2.8215, 2.8215, 23.991218], [2.8215, 2.8215, 32.177929], [2.8215, 2.8215, 40.36464], [2.8215, 2.8215, -0.0], [-0.0, -0.0, 28.084574], [-0.0, -0.0, 36.271285], [-0.0, -0.0, 44.457996], [2.8215, 2.8215, 28.084574], [2.8215, 2.8215, 36.271285], [2.8215, 2.8215, 44.457996], [2.864973, 5.422885, 26.037896], [2.864973, 5.422885, 34.224607], [2.864973, 5.422885, 42.411318], [5.584999, 2.636999, 26.037896], [5.584999, 2.636999, 34.224607], [5.584999, 2.636999, 42.411318], [2.778027, 0.220115, 21.94454], [2.778027, 0.220115, 30.131251], [2.778027, 0.220115, 38.317962], [2.778027, 0.220115, 46.504673], [0.058001, 3.006001, 30.131251], [0.058001, 3.006001, 38.317962], [0.058001, 3.006001, 46.504673]]}, "structure_after_relaxing_A": {"symbols": ["O", "O", "O", "O", "O", "O", "O", "O", "O", "O", "O", "O", "O", "O", "O", "O", "O", "O", "O", "O", "O", "O", "O", "O", "O", "O", "O", "O", "O", "O", "O", "O", "O", "Ta", "Ta", "Ta", "Ta", "Ta", "Ta", "Ta", "Ta", "Ta", "Ta", "Ta", "K", "K", "K", "K", "K", "K", "K", "K", "K", "K", "K", "O", "O", "O", "O", "O", "O", "O", "O", "O", "O", "O", "O", "O", "O", "O", "O", "O", "O", "O", "O", "O", "O", "O", "O", "O", "O", "O", "O", "O", "O", "O", "O", "O", "O", "O", "O", "O", "O", "O", "Sc", "Sc", "Sc", "Sc", "Sc", "Sc", "Sc", "Sc", "Sc", "Sc", "Sc", "Sc", "Sc", "La", "La", "La", "Bi", "Bi", "Bi", "La", "La", "La", "La", "Bi", "Bi", "Bi"], "cell": [[5.643, 0.0, 0.0], [0.0, 5.643, 0.0], [0.0, 0.0, 48.551352]], "positions": [[1.208429, 1.498029, 48.129386], [1.410542, 1.410984, 7.979311], [1.404009, 1.413408, 15.936535], [4.232042, 1.410516, 7.980355], [4.228564, 1.414781, 15.974353], [1.56174, 4.457105, 48.166407], [1.410958, 4.232484, 7.979311], [1.405597, 4.2344, 15.940753], [4.232458, 4.232016, 7.980355], [4.225957, 4.234714, 15.978475], [0.103907, 5.656298, 1.951264], [0.000791, 5.642948, 9.974791], [0.052945, 5.646492, 17.949613], [2.743543, 2.819476, 2.053325], [2.820709, 2.821448, 9.974791], [2.744336, 2.810767, 17.946657], [1.410136, 1.39375, 4.027596], [1.410542, 1.410984, 11.970272], [1.430605, 1.378395, 20.100298], [4.244475, 1.398931, 3.969971], [4.232042, 1.410516, 11.969228], [4.201652, 1.387632, 19.863874], [1.401938, 4.232126, 4.02341], [1.410958, 4.232484, 11.970272], [1.445441, 4.277391, 20.074601], [4.242866, 4.237337, 3.965658], [4.232458, 4.232016, 11.969228], [4.222996, 4.236786, 19.843256], [5.630745, -0.003377, 5.985062], [5.642209, 5.2e-05, 13.964708], [2.833926, 2.821113, 6.002943], [2.822291, 2.821552, 13.964708], [3.026613, 2.770287, 21.864871], [-0.039209, 0.01858, 0.027343], [0.0, 0.0, 7.979833], [0.003193, 0.005195, 15.956402], [2.8215, 2.8215, 7.979833], [2.815449, 2.825961, 15.953801], [0.023085, -0.013913, 4.029064], [0.0, 0.0, 11.96975], [-0.032236, 0.057947, 19.960434], [2.832849, 2.805856, 3.961451], [2.8215, 2.8215, 11.96975], [2.834328, 2.899971, 19.952235], [2.831795, 5.618736, 2.016537], [2.821659, 5.642783, 9.974791], [2.81079, 5.663677, 17.921062], [5.647187, 2.797921, 2.026162], [5.642841, 2.821283, 9.974791], [5.63918, 2.835921, 17.93366], [2.829757, -0.00513, 5.992028], [2.821341, 0.000217, 13.964708], [0.002479, 2.817021, 5.992333], [0.000159, 2.821717, 13.964708], [0.019612, 2.89561, 22.027683], [1.316084, 1.519053, 23.698384], [1.116437, 1.708642, 31.671606], [1.117459, 1.706836, 39.849847], [3.97347, 1.060489, 24.188308], [3.897071, 1.088256, 32.522163], [3.892822, 1.092563, 40.702953], [4.064266, 1.138026, -0.036848], [1.820713, 4.540117, 23.714026], [1.745929, 4.554744, 31.833695], [1.739011, 4.553496, 40.012507], [4.537263, 3.925709, 24.525886], [4.526563, 3.934358, 32.684252], [4.513539, 3.946047, 40.888654], [4.533201, 4.006412, -0.00016], [0.520269, 0.096167, 26.07657], [0.52047, 0.182985, 34.224607], [0.510306, 0.174704, 42.383484], [2.233389, 2.964074, 26.066215], [2.204415, 2.948554, 34.224607], [2.201713, 2.951385, 42.387763], [1.132459, 1.701768, 28.600194], [1.116437, 1.708642, 36.777607], [1.128636, 1.687386, 44.911636], [3.902604, 1.080899, 27.737417], [3.897071, 1.088256, 35.927051], [3.88828, 1.065964, 44.142491], [1.756464, 4.546468, 28.451366], [1.745929, 4.554744, 36.615518], [1.776426, 4.588034, 44.718835], [4.550033, 3.918479, 27.593483], [4.526563, 3.934358, 35.764962], [4.569208, 3.896847, 44.020943], [5.35009, 5.58995, 21.876178], [5.124136, 5.457523, 30.139192], [5.12253, 5.460015, 38.317962], [5.235496, 5.412035, 46.470449], [3.448658, 2.692663, 30.139794], [3.438585, 2.694446, 38.317962], [3.316458, 2.764495, 46.446169], [0.084009, -0.030782, 24.052842], [0.0, 0.0, 32.177929], [-0.005438, 0.00553, 40.349471], [2.803812, 2.792816, 24.033243], [2.8215, 2.8215, 32.177929], [2.819586, 2.823637, 40.352595], [2.821545, 2.852524, -0.00144], [0.011262, -0.000655, 28.097952], [0.0, 0.0, 36.271285], [0.031469, 0.028882, 44.399233], [2.838012, 2.824136, 28.10038], [2.8215, 2.8215, 36.271285], [2.76115, 2.808885, 44.427961], [2.885007, 5.442819, 26.016874], [2.864973, 5.422885, 34.224607], [2.861809, 5.426002, 42.404029], [5.610018, 2.673743, 26.042348], [5.584999, 2.636999, 34.224607], [5.580906, 2.652803, 42.418641], [2.804337, 0.1929, 22.119088], [2.783158, 0.221483, 30.136178], [2.778027, 0.220115, 38.317962], [2.751814, 0.210674, 46.444454], [0.069649, 3.009133, 30.128746], [0.058001, 3.006001, 38.317962], [-0.135803, 3.111387, 46.51624]]}}, "run_times": ["r²SCAN relaxation of a strained layer in the DFT code, 4 runs (20 atoms): 20 to 62 s each on 16 vCPUs (AMD EPYC, Intel Xeon).", "r²SCAN bands and permittivity of a strained layer in the DFT code, 2 runs (20 atoms): 50 to 88 s each on 16 vCPUs (AMD EPYC).", "r²SCAN, HSE06, dielectric-dependent hybrid and spin–orbit levels of a strained layer in the DFT code, 2 runs (20 atoms): 105 to 175 s each on 16 vCPUs (AMD EPYC).", "r²SCAN relaxation of the superlattice (120 atoms): 432 s on 16 vCPUs (Intel Xeon)."]}